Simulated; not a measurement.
{"formula": "KAuTe", "space_group": "Pmma", "property": "refractive index and optical absorption", "method": {"name": "r²SCAN+rVV10 by independent particles, moved to HSE06's gap, without excitons, local fields, phonons or spin–orbit coupling", "program": "dft", "known_error": "In our tests on 54 crystals with direct gaps over 1.2 eV, it missed the refractive index measured below the gap by 3% on average, while Abbe numbers were about a quarter too high, and absorption near the edge was often only half the measured."}, "notes": ["If p, d or f levels of Au and Te form a band edge, spin–orbit coupling mixes them, which can brighten a weak or forbidden transition, though not one that parity forbids, and can shrink the spread between polarisations.", "The onsets share the error of HSE06's gap. In our tests on 150 semiconductors to which it gave 1 to 4 eV, HSE06 missed the measured gap by 0.3 eV on average, and was up to about 1 eV too narrow in ionic ones.", "The remaining notes are on the crystal's structure and ground state.", "Without spin–orbit coupling, a narrow gap in r²SCAN+rVV10 of a compound of Sb, Te, Hg or Tl can be too wide as well as too narrow.", "With spin–orbit coupling a gap in r²SCAN+rVV10 is usually too narrow, so it needn't be nearer the real one than the gap without."], "caution": "Some of these results are doubtful; see the notes after them.", "structure": {"cell": {"a": 5.705, "b": 4.791, "c": 7.206}, "sites": [["K", "2e", 0.25, 0, 0.294], ["Au", "2b", 0, 0.5, 0], ["Te", "2f", 0.25, 0.5, 0.6937]], "relaxed_in": "r²SCAN+rVV10", "starting_structure": "a calculated one from the Alexandria database"}, "values": {"refractive_index_at_long_wavelengths": 2.69, "electronic_permittivity": 7.44, "refractive_index_at_589_nm": 3.26, "refractive_index_at_589_nm_by_polarisation": {"along a": 4.29, "along b": 2.13, "along c": 3.37}, "birefringence_at_long_wavelengths": 1.108, "birefringence_at_589_nm": 2.158, "abbe_number": null, "onset_of_direct_absorption_at_1_per_μm_eV": 1.77, "onset_above_band_gap_eV": 0.52, "onset_of_direct_absorption_at_10_per_μm_eV": 1.96, "direct_absorption_at_589_nm_per_μm": 15, "efficiency_of_an_ideal_solar_cell_0.5_μm_thick_by_direct_absorption_percent": 18.0}, "ground_state": {"method": "r²SCAN+rVV10", "program": "dft", "energy_above_hull_meV_per_atom": 13, "magnetic_order": "none"}, "notes_on_the_results": {"notes": ["Every transition is moved up by 0.33 eV, which makes the least direct gap 1.25 eV, as in HSE06. That is also its band gap.", "The transition across r²SCAN+rVV10's least direct gap, at Γ, is forbidden or nearly so: its Kane energy 2|p|²/m is under 0.01 eV. The first transition at that point whose mean Kane energy is 1 eV or more lies 0.80 eV higher.", "Direct absorption that is under 1 per μm, but can still matter in a thick piece, begins at the least direct gap of 1.25 eV.", "Some polarisation reaches 1 per μm at 1.75 eV, and at 3.76 eV all of them do, a spread of 2.01 eV. By axis, it is first reached at 1.75 eV along a, 3.76 eV along b and 2.65 eV along c.", "Up to 8 eV, the mean ε₂, smoothed by 0.1 eV, has peaks of 6.2 at 2.2 eV, 11 at 3.2 eV, 8.0 at 4.0 eV and 6.7 at 5.5 eV.", "Light of 589 nm lies above the direct gap, so the index there is the real part of a complex one, which we haven't tested and which can change fast with the wavelength. The mean index doesn't rise from 656 nm to 486, where it is 3.42 and 2.85, so it has no Abbe number.", "The mean indices, the absorption, its onsets and the efficiency are from n and k averaged over the three principal polarisations, whose permittivities are the eigenvalues of the complex tensor. The electronic permittivity is the mean of those eigenvalues in the static limit, and so needn't be the mean index squared. At 589 nm the three polarisations have indices of 2.13, 3.37 and 4.29, and coefficients 4πk/λ of 0.12, 0.21 and 45 per μm. Where the polarisations differ much, a real film or powder can be far from their mean, depending on its grains' size and orientation.", "Sunlight (AM1.5G) offers 37.8 mA/cm² above the band gap of 1.25 eV, of which a film 500 nm thick on a mirror, with no reflection at its front, absorbs 20.9. With only the radiative loss of a perfect absorber with that gap, a film's efficiency would be 18.0%.", "Spin–orbit coupling, which is left out, narrows the least direct gap by 0.12 eV, and may move the onsets by as much.", "The remaining notes are on the crystal's structure and ground state.", "The crystal lies 13 meV per atom above another structure of this formula, a measured one (COD 1510208) in space group P6_3/mmc."]}, "run_times": {"this_property": ["HSE06 single point with band energies (6 atoms, 72 k-points, bands at 4 k-points): 34 s on 16 vCPUs (Intel Xeon).", "r²SCAN+rVV10 single point with independent-particle optics (6 atoms, 160 k-points, 80-point k-mesh for the optics, 79 bands, k·p interpolation between the k-points): 73 s on 4 vCPUs (Intel Xeon).", "r²SCAN+rVV10 single point with independent-particle optics (6 atoms, 160 k-points, 1 k-point for the optics, 11 empty bands): 31 s on 4 vCPUs (Intel Xeon).", "Together these used 16 vCPU-minutes."]}}